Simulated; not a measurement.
{"formula": "Rb3Ac2BiSe6", "space_group": "C2/m", "property": "relaxed structure and formation energy", "method": {"name": "r²SCAN+rVV10", "program": "dft", "known_error": "On compounds with a large volume per atom in our tests, it missed measured formation enthalpies by 0.06 eV per atom and volumes by 1.7% on average."}, "notes": ["A learned potential took the relaxation's first steps, and DFT finished it. No distortion of lower symmetry was looked for, except any that an order of spins or orbitals brings, so the crystal may be unstable against one.", "The values with spin–orbit coupling rest on a further run, with no atom moved. All the others leave it out. In our tests on four compounds of Pb, formation energies lay 0.12 eV per atom below measured enthalpies on average without the coupling, and 0.03 below with it.", "The hull is built from a list of measured and predicted phases of these elements, in the same method. Most of those were relaxed by a learned potential and then loosely by DFT, which in a few left the potential's cell as it was.", "Without spin–orbit coupling, which lowers free atoms of Tl, Pb, Bi and Po, the cohesive energy is too high.", "A label such as Rb1 counts that element's sites, in the structure's order.", "The formation energy is relative to bcc Rb, rhombohedral Bi, fcc Ac and trigonal Se.", "Our list of phases has no other structure of this formula, so none was compared.", "Actinium has no stable isotope, so this crystal is radioactive.", "Without spin–orbit coupling, the gap in r²SCAN+rVV10 of a compound of Pb, Bi or Po can be far wider than the real one, as it is in PbTe and Bi₂Te₃.", "With spin–orbit coupling a gap in r²SCAN+rVV10 is usually too narrow, so it needn't be nearer the real one than the gap without."], "structure": {"cell": {"a": 7.762, "b": 13.444, "c": 8.341, "beta": 108.1}, "sites": [["Rb", "2a", 0, 0, 0], ["Rb", "4g", 0, 0.3328, 0], ["Bi", "2d", 0, 0.5, 0.5], ["Ac", "4h", 0, 0.1666, 0.5], ["Se", "4i", 0.2482, 0, 0.7093], ["Se", "8j", 0.2307, 0.3391, 0.7093]], "relaxed_in": "r²SCAN+rVV10", "before_relaxation": {"source": "a calculated one from the Alexandria database", "space_group": "C2/m", "cell": {"a": 7.835, "b": 13.57, "c": 8.472, "beta": 107.97}, "sites": [["Rb", "2a", 0, 0, 0], ["Rb", "4g", 0, 0.3339, 0], ["Bi", "2d", 0, 0.5, 0.5], ["Ac", "4h", 0, 0.1667, 0.5], ["Se", "4i", 0.246, 0, 0.7056], ["Se", "8j", 0.23, 0.3387, 0.706]]}}, "values": {"formation_energy_eV_per_atom": -1.694, "energy_above_hull_meV_per_atom": 7, "cohesive_energy_eV_per_atom": 4.1, "band_gap_eV": 3.08, "gap_is_direct": false, "least_direct_gap_eV": 3.22, "density_g_per_cm3": 5.59, "volume_Å3_per_atom": 34.47, "magnetic_order": "none", "formation_energy_with_spin_orbit_eV_per_atom": -1.666, "band_gap_with_spin_orbit_eV": 2.38, "least_direct_gap_with_spin_orbit_eV": 2.41, "dimensions_of_bonding": 3, "is_polar": false, "nearest_neighbours_Å": {"Bi–Se": 3.0, "Ac–Se": 3.11, "Rb–Se": 3.43}, "neighbours": {"Rb1": "6 Se (4 at 3.43 and 2 at 3.54 Å) [RbSe₆ octahedron, angles 78 to 102°]", "Rb2": "6 Se (2 at 3.43, 2 at 3.44 and 2 at 3.53 Å) [RbSe₆ octahedron, angles 78 to 100°]", "Bi": "6 Se at 3.00 Å [BiSe₆ octahedron]", "Ac": "6 Se at 3.11 Å [AcSe₆ octahedron, angles 84 to 94°]", "Se1": "1 Bi at 3.00 Å, 2 Ac at 3.11 Å and 3 Rb (2 at 3.44 and 1 at 3.54 Å)", "Se2": "1 Bi at 3.00 Å, 2 Ac at 3.11 Å and 3 Rb (2 at 3.43 and 1 at 3.53 Å)"}, "lowest_mixture_of_other_formulas": [{"formula": "RbAcSe2", "space_group": "R-3m", "share_of_atoms": 0.667, "formation_energy_eV_per_atom": -2.092, "structure_is_by_analogy": true}, {"formula": "RbBiSe2", "space_group": "R-3m", "share_of_atoms": 0.333, "formation_energy_eV_per_atom": -0.917, "structure_is_by_analogy": true}], "energy_above_that_mixture_meV_per_atom": 7}, "notes_on_the_results": {"notes": ["Through its 6 Se, Bi shares edges with 6 Ac. Through its 6 Se, Ac shares edges with 3 Bi and 3 Ac. That count leaves out Rb.", "No moments survive from a start with parallel spins.", "The band gap is indirect, from a point near k = (0.11, 0.33, −0.13) to the zone-boundary point k = (0.5, 0.5, −0.5). The least direct gap lies at a point near k = (0, 0.67, 0). Here k is in the reciprocal axes of the conventional cell."]}, "run_times": {"relaxation_and_ground_state": ["The learned potential PET-MAD, first guess at the structure, which DFT may not use (12 atoms): 11 s on 4 vCPUs (AMD EPYC).", "r²SCAN+rVV10 single point, 2 runs (12 atoms, 3×3×3 k-mesh): 48 s and 2.1 min (spin-polarised) on 4 vCPUs (Intel Xeon).", "r²SCAN+rVV10 single point (12 atoms, 100 k-points): 26 s on 16 vCPUs (Intel Xeon).", "r²SCAN+rVV10 relaxation (12 atoms, 3×3×3 k-mesh, 5 steps): 69 s on 16 vCPUs (Intel Xeon).", "r²SCAN+rVV10 single point with band energies, 3 runs (12 atoms, 3×3×3 k-mesh): from 10 s (bands at 30 k-points) to 38 s (bands at 82 k-points) on 16 vCPUs, summing to 63 s.", "r²SCAN+rVV10+SOC single point with band energies, 2 runs (12 atoms, 3×3×3 k-mesh): 51 s (bands at 13 k-points) and 30 min (with a search for the band edges over many further k-points) on 16 vCPUs.", "Together these used 9.1 vCPU-hours."]}}